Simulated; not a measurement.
{"material": "amorphous SiO₂/largely crystalline HfO₂ with an oxide layer of 50% Ra and 50% Yb", "family": "dipole layers between amorphous silica and largely crystalline hafnia", "design": {"dopant": "Yb", "codopant": "Ra", "share": 50}, "added_cations_1e14_per_cm2": {"Ra": 3.63, "Yb": 3.63}, "method": "Learned potentials made this structure. NEP89 quenched the two films, and PET-MAD relaxed them, and then, with every mass set to 25 u, melted the middle of the stack at 5000 K, held it at 3200 K for 4.5 ps, cooled it to 1400 K in 9 ps and then to 100 K, and relaxed it. r²SCAN in VASP at 420 eV (PAW, Γ point, dipole correction) then relaxed it for up to 12 steps, towards 0.12 eV/Å. Atoms tagged 0 stayed where the potentials put them, and those tagged 2 moved as one body. A threshold shift is the vacuum step of a blank, which is the same stack with a layer of HfO₂, less this stack's. The learned potential is poor for open 4f shells, so it melted Lu in place of Yb, and only the DFT relaxation tells the two apart. There Yb is trivalent, with its 4f electrons held in the core, so their levels are left out of the gap. Our DFT code has no PAW file of Eu, Gd or Yb with 4f in the core, so VASP calculated these cells. The undoped ones are our DFT code's.", "check_against_measurements": "This method missed its check: for six elements, differences between mean shifts were 0.32 V off, where 0.25 was allowed and predicting no change gives 0.44. That supports a large change's direction, and not its size. The other quantities are unchecked. No measured shift was compared for Ra. No measured shift was compared for Yb.", "limits": "There is no silicon channel, gate metal or fixed charge, and the layer was put at the interface by hand. The potentials have no explicit long-range electrostatics. PET-MAD's energies favour large dipoles more than r²SCAN's do, so it probably exaggerates differences between layers. The slab's free faces can set its gap. The melt's height is fixed by an assumed volume for each oxide, which the added thickness mostly repeats.", "note": "This is one small glass. Its step scatters from glass to glass by 0.6 to 1.2 V, depending on the layer, so only the mean of many is a prediction. A state's shares are of its weight inside VASP's PAW spheres, and another division would give other shares.", "zero_of_the_shifts": "The blank only adds HfO₂ to HfO₂, which should shift nothing, yet its vacuum step lies 0.26 ± 0.05 V from that of the stack with no layer, for an unknown cause. So the zero of these shifts is unsure by about that much, and those from the blank were mostly more negative than the measured ones.", "threshold_shift_of_all_cells_V": {"mean": -0.791, "standard_error": 0.085, "cells": 128, "mean_from_the_stack_with_no_layer": -0.526}, "r2SCAN": {"vacuum_step_hafnia_less_silica_eV": 0.013, "slab_gap_eV": 3.471, "highest_filled_state_shares": {"O": 0.93, "Si": 0.0, "Hf": 0.06, "Yb": 0.0, "Ra": 0.01}, "lowest_empty_state_shares": {"O": 0.47, "Si": 0.35, "Hf": 0.01, "Yb": 0.1, "Ra": 0.07}, "threshold_shift_V": -1.694, "largest_force_left_eV_per_angstrom": 0.228, "dopants": {"Ra": {"effective_coordination_number": 5.09, "oxygen_bond_angstrom": 2.738, "share_of_its_oxygens_on_Si": 0.32, "share_of_its_oxygens_on_Hf": 0.63}, "Yb": {"effective_coordination_number": 4.58, "oxygen_bond_angstrom": 2.148, "share_of_its_oxygens_on_Si": 0.47, "share_of_its_oxygens_on_Hf": 0.41}}, "Si_O_Si_bridges": 44, "oxygens_on_one_Si": 8, "O_O_bonds": 0}, "structure_from_the_learned_potentials": {"cell_angstrom": [10.5, 10.5, 30.0], "elements": "O O Si O O Si O Si Si O O O Si O O O O O O O O O O Si O O O O O Si Si O Si Si O O O O Si O O O O Si Si O Si Si Si O O Si Si O Si O O O Si O O O Si O Si O O Si O O O Si O O Hf O O O Hf O Hf O O O O O O Hf O O Hf O O O O O Hf O Hf O Hf O Hf O Hf Hf O Hf Hf Hf O Hf O O Hf O O Hf O Hf O Hf O O O O O O O O Hf Hf O Hf O O O O Hf O Hf O O O O Yb O O Ra Yb O Yb O O Yb O O Ra O Ra Ra O", "tags": "101110010000011110111100011001100101111000100010100000101101001000011010121221211211122112111121122211222212222121212122112212211112111222211212111111111111111111", "positions_angstrom": [[6.286, 7.216, 11.23], [4.267, 9.809, 8.931], [2.39, 2.843, 10.778], [10.347, 3.599, 13.891], [0.949, 2.705, 11.588], [1.011, 0.326, 6.884], [6.202, 9.382, 7.011], [8.57, 0.145, 12.09], [4.406, 6.244, 7.352], [1.91, 1.123, 5.782], [3.037, 5.492, 7.743], [6.726, 3.792, 5.323], [10.164, 8.204, 6.771], [1.225, 6.584, 9.946], [10.204, 10.34, 11.839], [2.142, 10.026, 13.046], [9.14, 3.888, 11.432], [7.624, 4.59, 7.741], [3.421, 3.402, 11.886], [8.198, 0.374, 13.612], [4.191, 10.15, 14.587], [2.9, 1.37, 10.195], [8.337, 10.475, 8.001], [10.288, 6.881, 9.312], [7.386, 8.302, 9.05], [2.049, 3.853, 9.535], [7.853, 9.335, 11.432], [5.408, 3.419, 7.605], [9.9, 5.67, 8.307], [1.123, 9.545, 11.88], [4.898, 7.086, 12.158], [10.489, 1.35, 7.589], [3.357, 1.663, 6.309], [1.712, 6.579, 11.452], [8.288, 2.269, 6.669], [1.012, 5.287, 12.24], [0.929, 7.88, 12.195], [10.195, 4.061, 16.7], [7.639, 7.948, 10.591], [9.252, 4.658, 5.819], [2.946, 2.609, 7.59], [0.332, 9.541, 6.158], [4.47, 8.616, 12.54], [2.288, 4.052, 7.918], [7.985, 3.82, 6.351], [8.599, 2.178, 9.305], [8.086, 2.924, 10.606], [4.647, 9.438, 7.39], [2.8, 10.41, 9.439], [0.233, 6.815, 6.136], [1.908, 10.267, 8.108], [6.268, 4.406, 8.594], [8.918, 1.454, 7.908], [4.84, 5.424, 5.987], [3.38, 9.082, 13.716], [10.433, 8.205, 8.385], [1.982, 9.494, 10.512], [6.739, 3.778, 10.085], [7.622, 9.087, 7.664], [9.085, 7.102, 10.467], [4.16, 0.255, 6.537], [5.475, 5.844, 8.561], [0.051, 3.858, 12.295], [4.175, 7.852, 7.143], [10.364, 5.351, 6.774], [8.543, 8.26, 6.612], [1.026, 4.237, 6.917], [10.47, 4.673, 15.238], [9.526, 5.931, 14.805], [4.233, 2.712, 5.393], [7.852, 1.573, 11.525], [5.255, 3.833, 6.008], [5.73, 7.715, 20.999], [6.882, 0.722, 24.617], [7.254, 2.584, 20.55], [6.885, 4.221, 24.627], [1.63, 0.72, 24.617], [9.894, 0.493, 17.06], [2.926, 9.462, 24.248], [0.47, 7.712, 21.006], [7.223, 5.838, 20.541], [9.652, 2.469, 22.858], [8.219, 0.716, 20.704], [6.804, 9.32, 16.042], [5.751, 0.717, 21.038], [9.323, 7.721, 24.669], [6.93, 5.968, 22.665], [4.632, 1.047, 19.31], [5.968, 4.23, 21.065], [6.926, 9.471, 22.66], [1.869, 6.076, 20.512], [4.344, 1.05, 17.329], [6.036, 2.421, 19.003], [6.103, 6.081, 18.887], [6.931, 2.478, 22.663], [0.422, 0.735, 20.967], [9.586, 0.747, 19.219], [1.678, 5.966, 22.665], [2.928, 2.465, 24.251], [6.882, 7.723, 24.618], [7.021, 9.453, 20.478], [8.219, 7.662, 20.713], [8.178, 9.468, 24.243], [4.398, 9.464, 22.858], [0.264, 0.719, 23.143], [8.179, 2.467, 24.247], [0.591, 5.98, 19.04], [8.179, 5.968, 24.25], [2.927, 5.963, 24.252], [0.264, 7.718, 23.144], [4.072, 7.715, 24.675], [1.717, 9.485, 20.628], [4.076, 4.214, 24.677], [9.962, 7.689, 17.25], [5.512, 7.716, 23.147], [2.954, 0.502, 20.4], [4.401, 5.966, 22.864], [0.536, 9.332, 16.949], [1.63, 7.715, 24.62], [0.267, 4.219, 23.148], [8.612, 5.879, 18.794], [9.674, 7.613, 19.291], [9.323, 0.716, 24.668], [9.65, 9.47, 22.852], [3.325, 6.522, 11.574], [4.071, 0.71, 24.67], [1.681, 2.475, 22.664], [8.446, 9.431, 18.947], [0.856, 4.182, 20.854], [0.637, 2.348, 18.888], [4.615, 7.423, 19.238], [5.518, 4.218, 23.151], [3.919, 3.305, 14.825], [1.811, 2.339, 20.494], [8.566, 4.231, 20.662], [4.403, 2.468, 22.864], [1.677, 9.466, 22.661], [9.326, 4.217, 24.671], [5.512, 0.716, 23.145], [5.41, 9.521, 19.027], [9.876, 4.187, 18.991], [1.634, 4.218, 24.626], [2.918, 7.982, 20.268], [9.651, 5.968, 22.861], [3.356, 2.756, 19.364], [3.285, 4.844, 13.657], [8.636, 2.506, 18.867], [3.485, 5.674, 19.504], [5.145, 1.678, 13.206], [0.623, 7.311, 14.414], [4.543, 7.539, 17.28], [8.485, 10.315, 15.553], [1.509, 5.272, 15.025], [5.078, 6.006, 13.323], [4.709, 9.547, 16.652], [2.382, 9.723, 16.67], [2.718, 7.754, 14.327], [2.094, 1.87, 16.3], [0.52, 9.463, 19.012], [4.691, 4.203, 17.721], [7.481, 6.824, 16.455], [10.207, 9.11, 15.039]]}, "structure_after_r2SCAN": {"cell_angstrom": [10.5, 10.5, 30.0], "elements": "O O Si O O Si O Si Si O O O Si O O O O O O O O O O Si O O O O O Si Si O Si Si O O O O Si O O O O Si Si O Si Si Si O O Si Si O Si O O O Si O O O Si O Si O O Si O O O Si O O Hf O O O Hf O Hf O O O O O O Hf O O Hf O O O O O Hf O Hf O Hf O Hf O Hf Hf O Hf Hf Hf O Hf O O Hf O O Hf O Hf O Hf O O O O O O O O Hf Hf O Hf O O O O Hf O Hf O O O O Yb O O Ra Yb O Yb O O Yb O O Ra O Ra Ra O", "tags": "101110010000011110111100011001100101111000100010100000101101001000011010121221211211122112111121122211222212222121212122112212211112111222211212111111111111111111", "positions_angstrom": [[6.311, 7.16, 11.127], [4.267, 9.809, 8.931], [2.426, 2.776, 10.741], [10.487, 3.306, 13.774], [0.94, 2.595, 11.421], [1.011, 0.326, 6.884], [6.202, 9.382, 7.011], [8.656, 0.084, 12.097], [4.406, 6.244, 7.352], [1.91, 1.123, 5.782], [3.037, 5.492, 7.743], [6.726, 3.792, 5.323], [10.164, 8.204, 6.771], [1.231, 6.58, 9.924], [10.265, 10.226, 11.828], [2.239, 9.942, 13.042], [9.132, 3.83, 11.437], [7.624, 4.59, 7.741], [3.449, 3.278, 11.87], [8.333, 0.367, 13.621], [4.496, 9.949, 14.392], [2.932, 1.329, 10.138], [8.337, 10.475, 8.001], [10.288, 6.881, 9.312], [7.386, 8.302, 9.05], [2.122, 3.848, 9.529], [7.872, 9.298, 11.453], [5.408, 3.419, 7.605], [9.9, 5.67, 8.307], [1.183, 9.416, 11.926], [4.913, 6.988, 12.03], [10.489, 1.35, 7.589], [3.357, 1.663, 6.309], [1.73, 6.463, 11.435], [8.288, 2.269, 6.669], [0.982, 5.16, 12.121], [1.03, 7.762, 12.229], [10.646, 3.671, 16.56], [7.656, 7.928, 10.585], [9.252, 4.658, 5.819], [2.946, 2.609, 7.59], [0.332, 9.541, 6.158], [4.414, 8.503, 12.324], [2.288, 4.052, 7.918], [7.985, 3.82, 6.351], [8.599, 2.178, 9.305], [8.081, 2.884, 10.617], [4.647, 9.438, 7.39], [2.791, 10.362, 9.455], [0.233, 6.815, 6.136], [1.908, 10.267, 8.108], [6.268, 4.406, 8.594], [8.918, 1.454, 7.908], [4.84, 5.424, 5.987], [3.488, 8.97, 13.629], [10.433, 8.205, 8.385], [1.99, 9.436, 10.513], [6.74, 3.751, 10.071], [7.622, 9.087, 7.664], [9.095, 7.088, 10.451], [4.16, 0.255, 6.537], [5.475, 5.844, 8.561], [0.096, 3.735, 12.208], [4.175, 7.852, 7.143], [10.364, 5.351, 6.774], [8.543, 8.26, 6.612], [1.026, 4.237, 6.917], [10.743, 4.324, 15.099], [9.755, 5.572, 14.778], [4.233, 2.712, 5.393], [7.889, 1.496, 11.495], [5.255, 3.833, 6.008], [6.474, 7.405, 20.721], [7.643, 0.418, 24.319], [7.938, 2.282, 20.268], [7.646, 3.918, 24.329], [2.392, 0.416, 24.32], [10.508, 0.372, 16.869], [3.687, 9.158, 23.951], [1.164, 7.404, 20.694], [7.928, 5.573, 20.243], [10.413, 2.166, 22.56], [8.915, 0.358, 20.403], [7.22, 9.153, 15.822], [6.478, 0.445, 20.757], [10.084, 7.418, 24.372], [7.691, 5.664, 22.368], [5.332, 0.768, 19.039], [6.698, 3.937, 20.769], [7.688, 9.168, 22.362], [2.57, 5.775, 20.236], [5.009, 0.808, 17.092], [6.77, 2.096, 18.707], [6.789, 5.834, 18.622], [7.692, 2.174, 22.366], [1.138, 0.43, 20.699], [10.296, 0.476, 18.979], [2.44, 5.662, 22.368], [3.69, 2.162, 23.954], [7.644, 7.419, 24.321], [7.734, 9.142, 20.152], [8.965, 7.393, 20.367], [8.939, 9.164, 23.946], [5.16, 9.16, 22.56], [1.026, 0.416, 22.846], [8.94, 2.164, 23.95], [1.283, 5.642, 18.771], [8.94, 5.665, 23.953], [3.688, 5.66, 23.955], [1.025, 7.415, 22.847], [4.833, 7.412, 24.378], [2.391, 9.183, 20.331], [4.838, 3.91, 24.38], [10.966, 7.31, 16.832], [6.274, 7.412, 22.85], [3.626, 0.176, 20.063], [5.162, 5.662, 22.567], [1.088, 9.2, 16.679], [2.391, 7.412, 24.323], [1.029, 3.915, 22.85], [9.312, 5.612, 18.488], [10.411, 7.282, 18.942], [10.084, 0.412, 24.371], [10.411, 9.166, 22.554], [3.353, 6.345, 11.497], [4.832, 0.407, 24.373], [2.442, 2.172, 22.366], [9.122, 9.104, 18.526], [1.584, 3.886, 20.613], [1.319, 2.08, 18.672], [5.28, 7.13, 18.991], [6.279, 3.914, 22.854], [4.427, 3.255, 14.724], [2.534, 2.041, 20.236], [9.254, 3.972, 20.382], [5.164, 2.165, 22.566], [2.438, 9.163, 22.364], [10.088, 3.913, 24.374], [6.274, 0.412, 22.848], [6.092, 9.222, 18.79], [10.529, 3.904, 18.758], [2.395, 3.915, 24.328], [3.599, 7.688, 20.01], [10.412, 5.665, 22.564], [4.077, 2.465, 19.156], [3.56, 4.663, 13.597], [9.334, 2.206, 18.678], [4.176, 5.392, 19.246], [5.428, 1.488, 13.119], [0.806, 7.044, 14.651], [5.111, 7.288, 17.049], [8.868, 10.267, 15.518], [1.758, 4.934, 14.821], [5.217, 5.953, 13.194], [5.156, 9.32, 16.387], [2.892, 9.656, 16.475], [2.849, 7.664, 14.316], [2.614, 1.821, 16.268], [1.16, 9.174, 18.727], [5.398, 3.904, 17.445], [7.809, 6.686, 16.292], [10.449, 8.997, 14.907]]}, "run_times": ["melt and quench of 2 cells with the learned potential PET-MAD, 64 runs (162 atoms): 2,057 to 6,083 s each on 4 vCPUs (AMD EPYC, Intel Xeon).", "r²SCAN relaxation in VASP, 128 runs (162 atoms): 1,213 to 7,098 s each on 16 vCPUs (AMD EPYC, Intel Xeon).", "HSE06 single point in VASP, 4 runs (162 atoms): 1,849 to 2,240 s each on 16 vCPUs (AMD EPYC, Intel Xeon)."]}